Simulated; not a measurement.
{"formula": "Pr3GeO5(PO4)", "space_group": "P2_1/c", "property": "elastic stiffness", "method": {"name": "r²SCAN, from the stresses under strains of about 1% with the atoms relaxed, at 0 K", "program": "our DFT code", "known_error": "In our tests of r²SCAN on semiconductors and insulators without moments, the bulk modulus was typically 6% from the measured one (167 crystals), and the shear modulus 4%, mostly too high (57)."}, "notes": ["The constants are the independent ones, in Voigt's notation, with x along a and y in the plane of a and b.", "The first three moduli are a polycrystal's, as Hill's means of Reuss's and Voigt's bounds, and they give the sound speeds and the Debye temperature. The hydrostatic bulk modulus is a single crystal's, in the limit of zero pressure. The minimum conductivity is Cahill's estimate of what vibrations alone would carry in the same solid fully disordered, at high temperature, and isn't the crystal's.", "An elastically stable crystal can still have unstable vibrations.", "With 4f held in the core, any softening from those electrons' order or their response to a strain is left out. In our tests on 19 such crystals of trivalent lanthanides, eight of them elements, the bulk modulus was typically 4% from the measured one.", "The remaining notes are on the crystal's structure and ground state.", "Pr is calculated as trivalent, with its 4f electrons held in the core, so their moment and levels are left out. Its PAW file is pslibrary's, regenerated with an added f projector that was set by agreement with VASP.", "Pr's filled 4f level can really lie above the anions' bands, and narrow the gap greatly.", "The gap in r²SCAN is usually too narrow, unless a real 4f level lies inside it."], "structure": {"cell": {"a": 7.088, "b": 12.533, "c": 9.818, "beta": 116.48}, "sites": [["Pr", "4e", 0.0358, 0.1335, 0.3691], ["Pr", "4e", 0.3625, 0.6105, 0.8749], ["Pr", "4e", 0.3864, 0.1293, 0.1433], ["Ge", "4e", 0.1937, 0.1036, 0.7345], ["P", "4e", 0.2245, 0.665, 0.525], ["O", "4e", -0.0001, 0.1613, 0.1058], ["O", "4e", 0.0623, 0.5748, 0.9145], ["O", "4e", 0.1668, 0.1749, 0.8762], ["O", "4e", 0.2491, 0.746, 0.6526], ["O", "4e", 0.2829, 0.5567, 0.6073], ["O", "4e", 0.291, 0.5264, 0.2785], ["O", "4e", 0.3124, 0.1733, 0.6351], ["O", "4e", 0.3698, 0.0788, 0.3756], ["O", "4e", 0.376, 0.7024, 0.4617]], "relaxed_in": "r²SCAN", "starting_structure": "a measured one from the Crystallography Open Database"}, "values": {"bulk_modulus_GPa": 110, "shear_modulus_GPa": 54.6, "young_modulus_GPa": 140, "poisson_ratio": 0.29, "elastically_stable": true, "elastic_constants_GPa": {"C11": 210, "C12": 79.7, "C13": 65.5, "C22": 211, "C23": 53.1, "C33": 208, "C44": 48.4, "C55": 37.3, "C66": 58.3, "C15": -12.0, "C25": -9.5, "C35": -28.8, "C46": -4.1}, "density_g_per_cm3": 5.7, "hydrostatic_bulk_modulus_GPa": 105, "bulk_modulus_bounds_GPa": [105, 114], "shear_modulus_bounds_GPa": [51.6, 57.5], "universal_anisotropy_index": 0.65, "bulk_over_shear_modulus": 2.01, "young_moduli_along_x_y_z_GPa": [170, 176, 167], "linear_compressibilities_along_x_y_z_per_TPa": [2.7, 2.96, 3.84], "longitudinal_sound_speed_km_per_s": 5.66, "transverse_sound_speed_km_per_s": 3.09, "mean_sound_speed_km_per_s": 3.45, "debye_temperature_K": 427, "minimum_lattice_thermal_conductivity_W_per_m_K": 1.1}, "ground_state": {"method": "r²SCAN", "program": "our DFT code", "energy_above_hull_meV_per_atom": 0, "magnetic_order_without_4f_moments": "none"}, "run_times": {"this_property": ["Our DFT code, r²SCAN relaxation in a fixed cell for the elastic constants, 9 runs (56 atoms, 24 k-points): from 39 s (5 steps) to 3.7 min (6 steps) on 16 vCPUs (Intel Xeon), summing to 14 min."]}}